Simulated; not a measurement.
{"step": "CH2CCH2* → CH2CCH* + H*", "face": "HfN(100)", "about": "Part of a network of reactions for the thermal atomic layer deposition of HfN on itself. The slab was cut from the crystal at rev-vdW-DF2's lattice (a = 4.529 Å), and is 6.9 Å thick, with its lowest 50% of atoms held and Hf and N outermost. In rev-vdW-DF2 it had the lowest surface energy of 6 endings with the film's own formula, of 6 low-index faces that aren't polar, each in its smallest cell. In rev-vdW-DF2's tests of this slab with Cl, CO and an adatom, a finer k-mesh than the energies' moved an energy of adsorption by up to 0.02 eV (1.1%), a wider cell (where the site was the same) by 0.01 eV (0.6%), and more held layers by 0.07 eV (3.0%), where the percentages are of those energies' mean size. Its low work function can bring the program's warning of density in the vacuum, but 7.5 Å more vacuum moved the energies of NH₃, NH₂ and Br by at most 0.001 eV (0.1% of their binding). Vibrations are taken on a rigid slab, so by the reduced mass the stretch of a bond to one of its N, other than H's, can be a quarter or more too low.", "method": "Plane-wave PAW DFT in our DFT code. rev-vdW-DF2 made the structures and vibrations, from starts that learned potentials proposed, and r²SCAN+rVV10, optB88-vdW and RPBE are single points on those structures. optB88-vdW is close kin to rev-vdW-DF2, so their agreement shows little, and RPBE has no dispersion, so it binds large fragments too weakly. A star marks what is adsorbed. Each fragment is alone in its cell on a clean face, where a film that grows is crowded and rough. Energies are electronic, with no zero-point energy unless they say so. The slab is Hf40N40, with its lowest 40 atoms held, in a cell of 1.03 nm² by 22.5 Å, with a dipole correction. Its k-mesh is 2×2 shifted for structures and 3×3 for energies, which are extrapolated from a Gaussian smearing of 0.2 eV. Each energy had a search for lower electronic states. rev-vdW-DF2's also tested for a magnet, and the other methods have spin only where it found one. Wavenumbers are with the slab held still, so by the reduced mass the stretch of a bond to one of its atoms is too low, by up to about half where that atom is much the lighter. Reactants and products are each at their lowest found, and apart, from runs that aren't among those timed here. Free molecules and solids were relaxed in rev-vdW-DF2 too, in cells and meshes of their own, and each method has one cutoff for them and the slab. Atoms count as bonded within 1.22 times the sum of their covalent radii plus 0.1 Å, and hollows of different stacking aren't told apart.", "search": "The learned potential PET-MAD began 18 scans and 40 guesses with the bonds half made, and refined the lowest, which it also tried at 24 other places. Another learned potential climbed from 32 copies of the lowest tops. DFT tried 3 of the lowest paths, and a lower one may exist. Moves between sites and conformers are taken to be faster than the step. One calculator jumped between all these structures, which is the likely cause of any warning on its trajectory's energy.", "known_errors": ["Against 15 barriers of small molecules on Ru, Rh, Ir and NiAl, derived from measurements (three are those of functionals that match molecular beams, one of them RPBE), the mean absolute error was 0.41 eV (46% of the mean size) in rev-vdW-DF2, 0.50 (55%) in r²SCAN+rVV10, 0.35 (39%) in optB88-vdW and 0.16 (18%) in RPBE. On average rev-vdW-DF2 put the 7 from the gas 0.56 eV (77%) too low, the 5 splittings on the surface 0.29 eV (31%) too low and the 3 recombinations 0.28 eV (22%) too high. In rev-vdW-DF2, 29 differences between them of over 0.2 eV (0.87 on average) were 58% off, and 86% had the right sign. So rev-vdW-DF2 missed our pass mark (0.2 eV and 25%, with differences under 50% off and 85% right in sign). RPBE met it. Trends between faces are barely tested. No measured case had a halogen, a precursor or a large ligand, or was on Mo or a silicide.", "A random 162 steps were searched again on PET-MAD alone, about three times as hard and from another seed. In rev-vdW-DF2 its top was over 0.1 eV lower (about 14% of a typical barrier) in 24, and that much higher in 11. Only 10 of the lower ones were converged saddles that lead to the products, and those were at most 0.5 eV lower.", "As a test of the program alone, VASP made r²SCAN+rVV10 single points on the same structures for 1099 steps of smaller fragments without spin. Its barriers differed from our DFT code's by a mean 0.004 eV (0.6% of their mean size), and by at most 0.03."], "outcome": "The top is a saddle that was converged on DFT's forces, with a negative curvature along its mode. DFT relaxations from its two sides gave the structures before and after it. Those could stop at 0.05 eV/Å, so either may be a shelf and no true minimum.", "top_above_the_reactants_eV": {"rev-vdW-DF2": 1.15, "r²SCAN+rVV10": 1.23, "optB88-vdW": 1.16, "RPBE": 1.2, "range": "0.08 eV, 7% of their mean size (0.08 eV without RPBE)"}, "top_above_the_free_molecule_eV": {"rev-vdW-DF2": -0.84, "r²SCAN+rVV10": -1.27, "optB88-vdW": -1.0, "RPBE": -0.05, "range": "1.22 eV, 154% of their mean size (0.43 eV without RPBE)", "signs": "agree"}, "reaction_energy_eV": {"rev-vdW-DF2": 0.19, "r²SCAN+rVV10": 0.17, "optB88-vdW": 0.13, "RPBE": 0.09, "range": "0.10 eV, 69% of their mean size (0.06 eV without RPBE)", "signs": "agree"}, "rates": {"about": "By transition-state theory, at kT/h over the highest in free energy of the top and the two sides, with no tunnelling, diffusion or count of equivalent paths. Where two fragments meet, a constant is per site, and is to be multiplied by both coverages. The adsorbate's atoms vibrate harmonically on a rigid slab, with imaginary modes and those under 50 cm⁻¹ raised to that, which understates the entropy of what is loosely bound.", "°C": [200, 300, 400], "forward": {"rev-vdW-DF2_zero_point_change_to_the_top_eV": -0.17, "rev-vdW-DF2_prefactor_over_the_top_at_300_°C_per_s": "2.1e+13", "log10_rate_constant_per_s": {"rev-vdW-DF2": [2.8, 4.7, 6.1], "r²SCAN+rVV10": [2.0, 4.0, 5.5], "optB88-vdW": [2.8, 4.7, 6.0], "RPBE": [2.3, 4.3, 5.7], "range": [0.8, 0.7, 0.6], "range_without_RPBE": [0.8, 0.7, 0.6]}}, "backward": {"rev-vdW-DF2_zero_point_change_to_the_top_eV": -0.03, "rev-vdW-DF2_prefactor_over_the_top_at_300_°C_per_s": "3.6e+12", "log10_rate_constant_per_s": {"rev-vdW-DF2": [2.7, 4.4, 5.6], "r²SCAN+rVV10": [1.6, 3.6, 4.9], "optB88-vdW": [1.9, 3.8, 5.1], "RPBE": [1.1, 3.1, 4.5], "range": [1.6, 1.3, 1.1], "range_without_RPBE": [1.1, 0.8, 0.7]}}, "from_the_gas": {"about": "Of an ideal gas that is trapped at every collision, and then either leaves or takes this step, on 15 sites a nm².", "collisions_per_site_and_s_at_10_Pa": [13000.0, 12000.0, 11000.0], "log10_chance_per_collision": {"rev-vdW-DF2": [0.0, 0.0, 0.0], "r²SCAN+rVV10": [0.0, 0.0, 0.0], "optB88-vdW": [0.0, 0.0, 0.0], "RPBE": [-2.1, -2.3, -2.4], "range": [2.1, 2.3, 2.4], "range_without_RPBE": [0.0, 0.0, 0.0]}}}, "in_rev-vdW-DF2": {"apart": {"CH2CCH2*": "C to 1 Hf (×3)", "CH2CCH*": "C to 1 Hf (×2)", "H*": "H to 1 Hf"}, "along_the_path": {"before": {"eV_against_the_top_on_the_structures_mesh": -1.13, "parting_C1–H3_Å": 1.11, "bonded": "C to 1 Hf (×3)"}, "top": {"eV_against_the_top_on_the_structures_mesh": 0.0, "parting_C1–H3_Å": 1.57, "bonded": "C to 1 Hf (×3); H to 1 Hf"}, "after": {"eV_against_the_top_on_the_structures_mesh": -0.91, "parting_C1–H3_Å": 3.44, "bonded": "C to 1 Hf (×2); H to 1 Hf"}}, "at_the_top": {"bonds_to_the_slab_Å": {"C1–Hf(s)": [2.38], "H3–Hf(s)": [2.06], "C4–Hf(s)": [2.71], "C5–Hf(s)": [2.43]}, "own_bonds_Å": {"C1–H2": 1.09, "C1–C4": 1.31, "C4–C5": 1.4, "C5–H6": 1.11, "C5–H7": 1.1}, "bader_charge_e": -1.16, "bader_charges_e": {"C1": -0.29, "H2": 0.06, "H3": -0.36, "C4": -0.28, "C5": -0.29, "H6": -0.0, "H7": 0.0}, "work_function_eV": {"clean": 2.87, "with_it": 3.46}, "d_band_centre_of_the_bonded_atoms_when_clean_eV": 1.44, "largest_move_of_a_slab_atom_Å": 0.17, "wavenumbers_cm-1": "823i 100 135 182 285 320 390 472 567 608 750 808 967 1008 1028 1211 1382 1667 2883 2953 3111", "structure_Å": "C1 0.00 0.00 2.20; H2 -0.89 -0.34 2.73; H3 -0.44 1.49 1.95; C4 1.25 -0.33 2.42; C5 2.59 0.08 2.39; H6 2.78 1.11 2.75; H7 3.33 -0.63 2.79; Hf(s) 0.16 -0.96 0.03; Hf(s) -0.85 2.07 0.02; Hf(s) 3.16 0.05 0.02"}}, "notes": ["No barrier was sought between the gas and its adsorbed state."], "run_times": ["a search for a fragment's poses with the learned potential PET-MAD (87 atoms): 496 s on 16 vCPUs (AMD EPYC).", "a search for a step's saddles with the learned potential PET-MAD (87 atoms): 766 s on 16 vCPUs (Intel Xeon).", "rev-vdW-DF2 search for a saddle and its ends in our DFT code, with the learned potential PET-MAD choosing the steps, 2 runs (87 atoms): 462 to 865 s each on 16 vCPUs (AMD EPYC).", "rev-vdW-DF2 relaxation of a slab in our DFT code (80 atoms): 41 s on 16 vCPUs (AMD EPYC).", "rev-vdW-DF2 single point on a slab in our DFT code, with a search for lower electronic states, 3 runs (80 to 87 atoms): 29 to 457 s each on 16 vCPUs (AMD EPYC, Intel Xeon).", "r²SCAN+rVV10 single point on a slab in our DFT code, with a search for lower electronic states, 2 runs (80 to 87 atoms): 399 to 583 s each on 16 vCPUs (Intel Xeon).", "optB88-vdW single point on a slab in our DFT code, with a search for lower electronic states, 2 runs (80 to 87 atoms): 82 to 164 s each on 16 vCPUs (AMD EPYC, Intel Xeon).", "RPBE single point on a slab in our DFT code, with a search for lower electronic states, 2 runs (80 to 87 atoms): 51 to 56 s each on 16 vCPUs (AMD EPYC).", "searches for saddles and their ends with a learned potential, and not DFT (87 atoms): 18 s on one shared H100.", "rev-vdW-DF2 force constants of an adsorbate by finite differences in our DFT code, 2 runs (87 atoms): 486 to 1,058 s each on 16 vCPUs (Intel Xeon)."]}